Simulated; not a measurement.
{"formula": "NiNb2O6", "space_group": "Pbcn", "property": "magnetic order and moments", "units": {"net spin moment": "μB per formula unit", "spin moment of Ni": "μB"}, "notes": ["An atom's calculated moment is the spin within a sphere whose radius is about 0.4 of its shortest bond. That isn't what is measured: in an ionic crystal it leaves out part of the ion's spin, a tenth in one test. So no difference from a measured moment is worked out.", "The measured volume is a single paper's, mostly at room temperature, and other papers' can differ from it by 1 or 2%.", "A ground state's magnetic order is among collinear orders.", "A ground state's net spin moment is of the spins alone.", "A ground state's spin moment of Ni is of the spin within an atomic sphere.", "A hybrid's magnetic order is among a few collinear orders from r²SCAN's search.", "The starting structure is a measured one from the Crystallography Open Database, with 36 atoms in the primitive cell.", "The ground states with a U are in r²SCAN+U (U = 2.4 eV on Ni) and PBE+U (U = 6.2 eV on Ni).", "Each ground state has the lowest of a few collinear magnetic orders, which needn't be the real crystal's.", "A method without structure_from relaxed the crystal itself. Its time sums all of its runs on this crystal, with any search of magnetic orders. A method with structure_from starts from that ground state, whose runs its time leaves out, and so does one with relaxed_again_from, which then relaxes the crystal by its own method. Runs on elements and free atoms, which many crystals share, are mostly left out too. Machines differ, so like runs' times can differ severalfold. K-points are counted before symmetry."], "calculated": {"the local density approximation": [{"method": "LDA", "program": "our DFT code", "qualified_as": {"net spin moment": "in its own antiferromagnetic order"}, "values": {"magnetic order": "antiferromagnetic", "net spin moment": 0.0, "spin moment of Ni": 1.42}, "volume_above_measured_percent": -5.4, "vCPU_hours": 4.7, "longest_run": "Our DFT code, LDA single point with band energies (72 atoms, 60 k-points, bands at 77 k-points, spin-polarised): 3.1 min on 16 vCPUs (Intel Xeon)"}], "GGAs": [{"method": "AM05", "program": "VASP 6.6.1", "qualified_as": {"magnetic order": "undecided", "net spin moment": "in its own antiferromagnetic order"}, "values": {"magnetic order": "antiferromagnetic", "net spin moment": 0.0, "spin moment of Ni": 1.48}, "volume_above_measured_percent": -1.8}, {"method": "BLYP", "program": "our DFT code", "qualified_as": {"magnetic order": "undecided"}, "values": {"magnetic order": "ferromagnetic", "net spin moment": 2.0, "spin moment of Ni": 1.55}, "volume_above_measured_percent": 5.7, "vCPU_hours": 3.4, "longest_run": "Our DFT code, BLYP single point (36 atoms, 96 k-points, spin-polarised): 2.5 min on 16 vCPUs (Intel Xeon)"}, {"method": "PBE", "program": "VASP 6.6.1", "qualified_as": {"magnetic order": "undecided", "net spin moment": "in its own antiferromagnetic order"}, "values": {"magnetic order": "antiferromagnetic", "net spin moment": 0.0, "spin moment of Ni": 1.54}, "volume_above_measured_percent": 2.1}, {"method": "PBE", "program": "our DFT code", "qualified_as": {"magnetic order": "undecided"}, "values": {"magnetic order": "ferromagnetic", "net spin moment": 2.0, "spin moment of Ni": 1.54}, "volume_above_measured_percent": 2.0, "vCPU_hours": 3.1, "longest_run": "Our DFT code, PBE single point (72 atoms, 48 k-points, spin-polarised): 2.2 min on 16 vCPUs (Intel Xeon)"}, {"method": "PBEsol", "program": "our DFT code", "qualified_as": {"net spin moment": "in its own antiferromagnetic order"}, "values": {"magnetic order": "antiferromagnetic", "net spin moment": 0.0, "spin moment of Ni": 1.48}, "volume_above_measured_percent": -2.3, "vCPU_hours": 5.1, "longest_run": "Our DFT code, PBEsol single point (72 atoms, 60 k-points, spin-polarised): 4.2 min on 16 vCPUs (Intel Xeon)"}, {"method": "PBEsol", "program": "VASP 6.6.1", "qualified_as": {"magnetic order": "undecided", "net spin moment": "in its own antiferromagnetic order"}, "values": {"magnetic order": "antiferromagnetic", "net spin moment": 0.0, "spin moment of Ni": 1.49}, "volume_above_measured_percent": -2.1}, {"method": "revPBE", "program": "our DFT code", "qualified_as": {"magnetic order": "undecided"}, "values": {"magnetic order": "ferromagnetic", "net spin moment": 2.0, "spin moment of Ni": 1.56}, "volume_above_measured_percent": 4.4, "vCPU_hours": 3.3, "longest_run": "Our DFT code, revPBE single point with band energies (36 atoms, 96 k-points, bands at 50 k-points, spin-polarised): 2.3 min on 16 vCPUs (Intel Xeon)"}, {"method": "RPBE", "program": "our DFT code", "qualified_as": {"magnetic order": "undecided"}, "values": {"magnetic order": "ferromagnetic", "net spin moment": 2.0, "spin moment of Ni": 1.57}, "volume_above_measured_percent": 5.4, "vCPU_hours": 3.3, "longest_run": "Our DFT code, RPBE single point (36 atoms, 96 k-points, spin-polarised): 93 s on 16 vCPUs (Intel Xeon)"}], "GGAs with dispersion forces": [{"method": "BEEF-vdW", "program": "VASP 6.6.1", "qualified_as": {"magnetic order": "undecided", "net spin moment": "in its own antiferromagnetic order"}, "values": {"magnetic order": "antiferromagnetic", "net spin moment": 0.0, "spin moment of Ni": 1.57}, "volume_above_measured_percent": 3.5}, {"method": "optB86b-vdW", "program": "VASP 6.6.1", "qualified_as": {"magnetic order": "undecided", "net spin moment": "in its own antiferromagnetic order"}, "values": {"magnetic order": "antiferromagnetic", "net spin moment": 0.0, "spin moment of Ni": 1.51}, "volume_above_measured_percent": -0.5}, {"method": "optB88-vdW", "program": "VASP 6.6.1", "qualified_as": {"magnetic order": "undecided", "net spin moment": "in its own antiferromagnetic order"}, "values": {"magnetic order": "antiferromagnetic", "net spin moment": 0.0, "spin moment of Ni": 1.52}, "volume_above_measured_percent": 0.8}, {"method": "PBE+D3", "program": "our DFT code", "qualified_as": {"net spin moment": "in its own antiferromagnetic order"}, "caution": "Some of these results are doubtful; see the notes after them.", "values": {"magnetic order": "antiferromagnetic", "net spin moment": 0.0, "spin moment of Ni": 1.52}, "volume_above_measured_percent": -0.1, "vCPU_hours": 3.5, "longest_run": "Our DFT code, PBE+D3 single point with band energies (72 atoms, 48 k-points, bands at 40 k-points, spin-polarised): 2.7 min on 16 vCPUs (Intel Xeon)", "notes_on_the_results": {"notes": ["D3's coefficients change steeply with this crystal's size, which may have given it a false cell, energy, modulus or magnetic order."]}}, {"method": "rev-vdW-DF2", "program": "VASP 6.6.1", "qualified_as": {"magnetic order": "undecided", "net spin moment": "in its own antiferromagnetic order"}, "values": {"magnetic order": "antiferromagnetic", "net spin moment": 0.0, "spin moment of Ni": 1.51}, "volume_above_measured_percent": -0.1}, {"method": "revPBE+D3", "program": "our DFT code", "qualified_as": {"magnetic order": "undecided"}, "caution": "Some of these results are doubtful; see the notes after them.", "values": {"magnetic order": "ferromagnetic", "net spin moment": 2.0, "spin moment of Ni": 1.54}, "volume_above_measured_percent": 0.0, "vCPU_hours": 3.5, "longest_run": "Our DFT code, revPBE+D3 single point (36 atoms, 96 k-points, spin-polarised): 2.2 min on 16 vCPUs (Intel Xeon)", "notes_on_the_results": {"notes": ["D3's coefficients change steeply with this crystal's size, which may have given it a false cell, energy, modulus or magnetic order."]}}, {"method": "rVV10", "program": "VASP 6.6.1", "qualified_as": {"magnetic order": "undecided", "net spin moment": "in its own antiferromagnetic order"}, "values": {"magnetic order": "antiferromagnetic", "net spin moment": 0.0, "spin moment of Ni": 1.54}, "volume_above_measured_percent": 2.9}, {"method": "vdW-DF-cx", "program": "VASP 6.6.1", "qualified_as": {"magnetic order": "undecided", "net spin moment": "in its own antiferromagnetic order"}, "values": {"magnetic order": "antiferromagnetic", "net spin moment": 0.0, "spin moment of Ni": 1.5}, "volume_above_measured_percent": -1.5}, {"method": "vdW-DF2", "program": "VASP 6.6.1", "qualified_as": {"magnetic order": "undecided", "net spin moment": "in its own antiferromagnetic order"}, "values": {"magnetic order": "antiferromagnetic", "net spin moment": 0.0, "spin moment of Ni": 1.56}, "volume_above_measured_percent": 7.7}, {"method": "vdW-DF3-opt2", "program": "VASP 6.6.1", "qualified_as": {"magnetic order": "undecided", "net spin moment": "in its own antiferromagnetic order"}, "values": {"magnetic order": "antiferromagnetic", "net spin moment": 0.0, "spin moment of Ni": 1.5}, "volume_above_measured_percent": -0.6}], "meta-GGAs": [{"method": "LAK", "program": "VASP 6.6.1", "qualified_as": {"magnetic order": "undecided"}, "values": {"magnetic order": "ferromagnetic", "net spin moment": 2.0, "spin moment of Ni": 1.69}, "volume_above_measured_percent": 2.8}, {"method": "MS2", "program": "VASP 6.6.1", "qualified_as": {"magnetic order": "undecided", "net spin moment": "in its own antiferromagnetic order"}, "values": {"magnetic order": "antiferromagnetic", "net spin moment": 0.0, "spin moment of Ni": 1.62}, "volume_above_measured_percent": -0.7}, {"method": "revTPSS", "program": "VASP 6.6.1", "qualified_as": {"magnetic order": "undecided", "net spin moment": "in its own antiferromagnetic order"}, "values": {"magnetic order": "antiferromagnetic", "net spin moment": 0.0, "spin moment of Ni": 1.56}, "volume_above_measured_percent": -0.2}, {"method": "r²SCAN", "program": "our DFT code", "qualified_as": {"magnetic order": "undecided"}, "values": {"magnetic order": "ferromagnetic", "net spin moment": 2.0, "spin moment of Ni": 1.64}, "volume_above_measured_percent": -0.4, "vCPU_hours": 2.9, "longest_run": "Our DFT code, r²SCAN single point with band energies (36 atoms, 96 k-points, bands at 41 k-points, spin-polarised): 1.7 min on 16 vCPUs (Intel Xeon)"}, {"method": "r²SCAN", "program": "VASP 6.6.1", "qualified_as": {"magnetic order": "undecided"}, "values": {"magnetic order": "ferromagnetic", "net spin moment": 2.0, "spin moment of Ni": 1.64}, "volume_above_measured_percent": -0.3}, {"method": "r²SCAN", "program": "ABINIT 10.8.3", "qualified_as": {"magnetic order": "undecided"}, "values": {"magnetic order": "ferromagnetic", "net spin moment": 2.0, "spin moment of Ni": 1.64}, "volume_above_measured_percent": -0.4}, {"method": "r²SCAN+D3", "program": "our DFT code", "qualified_as": {"magnetic order": "undecided"}, "values": {"magnetic order": "ferromagnetic", "net spin moment": 2.0, "spin moment of Ni": 1.64}, "volume_above_measured_percent": -1.3, "vCPU_hours": 3.7, "longest_run": "Our DFT code, r²SCAN+D3 single point (36 atoms, 96 k-points, spin-polarised): 1.8 min on 16 vCPUs (Intel Xeon)"}, {"method": "r²SCAN+D4", "program": "our DFT code", "qualified_as": {"magnetic order": "undecided"}, "values": {"magnetic order": "ferromagnetic", "net spin moment": 2.0, "spin moment of Ni": 1.65}, "volume_above_measured_percent": -0.1, "vCPU_hours": 3.5, "longest_run": "Our DFT code, r²SCAN+D4 single point (36 atoms, 96 k-points, spin-polarised): 93 s on 16 vCPUs (Intel Xeon)"}, {"method": "r²SCAN+rVV10", "program": "our DFT code", "qualified_as": {"magnetic order": "undecided"}, "values": {"magnetic order": "ferromagnetic", "net spin moment": 2.0, "spin moment of Ni": 1.63}, "volume_above_measured_percent": -1.3, "vCPU_hours": 4.3, "longest_run": "Our DFT code, r²SCAN+rVV10 single point (36 atoms, 96 k-points, spin-polarised): 1.7 min on 16 vCPUs (Intel Xeon)"}], "functionals with a Hubbard U": [{"method": "PBE+U", "program": "our DFT code", "qualified_as": {"magnetic order": "undecided"}, "values": {"magnetic order": "ferromagnetic", "net spin moment": 2.0, "spin moment of Ni": 1.73}, "volume_above_measured_percent": 4.0, "vCPU_hours": 2.8, "longest_run": "Our DFT code, PBE+U single point (36 atoms, 100 k-points, spin-polarised): 91 s on 16 vCPUs (Intel Xeon)"}, {"method": "r²SCAN+U", "program": "our DFT code", "qualified_as": {"magnetic order": "undecided"}, "values": {"magnetic order": "ferromagnetic", "net spin moment": 2.0, "spin moment of Ni": 1.7}, "volume_above_measured_percent": 0.4, "vCPU_hours": 2.8, "H100_GPU_hours": 0.001, "longest_run": "Our DFT code, r²SCAN+U single point with band energies (36 atoms, 100 k-points, bands at 49 k-points, spin-polarised): 2.1 min on 16 vCPUs (AMD EPYC)"}, {"method": "PBEsol with its own U and V", "program": "our DFT code", "structure_from": "r²SCAN+U", "calculation": "linear response for U and V", "magnetic_order_of_its_ground_state": "ferromagnetic, undecided", "values": {"spin moment of Ni": 1.72}, "vCPU_hours": 19, "longest_run": "Our DFT code, PBEsol+U+V self-consistent Hubbard parameters by DFPT with ground states and bands (36 atoms, 4 k-points, 4-point q-mesh, spin-polarised): 19 min on 60 vCPUs (Intel Xeon)"}, {"method": "r²SCAN with its own U and V", "program": "our DFT code", "structure_from": "r²SCAN+U", "calculation": "linear response for U and V in r²SCAN", "magnetic_order_of_its_ground_state": "ferromagnetic, undecided", "values": {"spin moment of Ni": 1.77}, "vCPU_hours": 1130, "longest_run": "Our DFT code, r²SCAN+U+V self-consistent Hubbard parameters by finite-difference linear response in the cell and a supercell, with ground states and bands (288 atoms, 2 k-points, spin-polarised): 19 h on 60 vCPUs (Intel Xeon)"}], "hybrid functionals": [{"method": "B3LYP", "program": "our DFT code", "qualified_as": {"magnetic order": "undecided"}, "values": {"magnetic order": "ferromagnetic", "net spin moment": 2.0, "spin moment of Ni": 1.7}, "volume_above_measured_percent": 2.8, "vCPU_hours": 14, "longest_run": "Our DFT code, B3LYP single point (72 atoms, 3 k-points, spin-polarised): 11 min on 32 vCPUs (Intel Xeon)"}, {"method": "HSE06", "program": "our DFT code", "qualified_as": {"magnetic order": "undecided"}, "values": {"magnetic order": "ferromagnetic", "net spin moment": 2.0, "spin moment of Ni": 1.72}, "volume_above_measured_percent": -0.1, "vCPU_hours": 9.0, "H100_GPU_hours": 0.0011, "longest_run": "Our DFT code, HSE06 single point with band energies (36 atoms, 18 k-points, bands at 4 k-points, spin-polarised): 3.5 min on 16 vCPUs (Intel Xeon)"}, {"method": "HSE06+D3", "program": "our DFT code", "qualified_as": {"magnetic order": "undecided"}, "caution": "Some of these results are doubtful; see the notes after them.", "values": {"magnetic order": "ferromagnetic", "net spin moment": 2.0, "spin moment of Ni": 1.71}, "volume_above_measured_percent": -2.3, "vCPU_hours": 12, "longest_run": "Our DFT code, HSE06+D3 single point (72 atoms, 3 k-points, spin-polarised): 5.4 min on 32 vCPUs (AMD EPYC)", "notes_on_the_results": {"notes": ["D3's coefficients change steeply with this crystal's size, which may have given it a false cell, energy, modulus or magnetic order."]}}, {"method": "HSEsol", "program": "our DFT code", "qualified_as": {"magnetic order": "undecided"}, "values": {"magnetic order": "ferromagnetic", "net spin moment": 2.0, "spin moment of Ni": 1.7}, "volume_above_measured_percent": -2.9, "vCPU_hours": 32, "longest_run": "Our DFT code, HSEsol relaxation (72 atoms, 3 k-points, spin-polarised, 7 steps): 22 min on 32 vCPUs (Intel Xeon)"}, {"method": "PBE0", "program": "our DFT code", "qualified_as": {"magnetic order": "undecided"}, "values": {"magnetic order": "ferromagnetic", "net spin moment": 2.0, "spin moment of Ni": 1.72}, "volume_above_measured_percent": -0.1, "vCPU_hours": 18, "longest_run": "Our DFT code, PBE0 single point (72 atoms, 3 k-points, spin-polarised): 15 min on 32 vCPUs (Intel Xeon)"}, {"method": "r²SCAN0", "program": "our DFT code", "qualified_as": {"magnetic order": "undecided"}, "values": {"magnetic order": "ferromagnetic", "net spin moment": 2.0, "spin moment of Ni": 1.75}, "volume_above_measured_percent": -1.4, "vCPU_hours": 11, "longest_run": "Our DFT code, r²SCAN0 single point (72 atoms, 3 k-points, spin-polarised): 5.5 min on 32 vCPUs (Intel Xeon)"}, {"method": "r²SCANh", "program": "our DFT code", "qualified_as": {"magnetic order": "undecided"}, "values": {"magnetic order": "ferromagnetic", "net spin moment": 2.0, "spin moment of Ni": 1.7}, "volume_above_measured_percent": -0.7, "vCPU_hours": 9.4, "longest_run": "Our DFT code, r²SCANh single point (36 atoms, 6 k-points, spin-polarised): 3.5 min on 16 vCPUs (Intel Xeon)"}]}, "without_a_value": [{"methods": ["SCAN in VASP"], "why": "Our set-up doesn't run it."}, {"methods": ["r²SCAN-L in VASP"], "why": "Our set-up doesn't run it."}, {"methods": ["OFR2 in VASP"], "why": "Our set-up doesn't run it."}]}